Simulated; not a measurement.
{"material": "amorphous SiO₂/largely crystalline HfO₂ with an oxide layer of 50% La and 50% Zr, at 3.6×10¹⁴ cations/cm²", "family": "thinner and thicker dipole layers between amorphous silica and largely crystalline hafnia", "design": {"dopant": "La", "codopant": "Zr", "share": 50, "cations": 4}, "added_cations_1e14_per_cm2": {"La": 1.81, "Zr": 1.81}, "method": "Learned potentials made this structure. NEP89 quenched the two films, and PET-MAD relaxed them, and then, with every mass set to 25 u, melted the middle of the stack at 5000 K, held it at 3200 K for 4.5 ps, cooled it to 1400 K in 9 ps and then to 100 K, and relaxed it. r²SCAN at 500 eV (PAW, Γ point, dipole correction) then relaxed it for up to 12 steps, towards 0.12 eV/Å. Atoms tagged 0 stayed where the potentials put them, and those tagged 2 moved as one body. The undoped stacks' and crystalline oxides' values were calculated beforehand in the DFT code, with the same PAW files. A threshold shift is the vacuum step of a blank, which is the same stack with a layer of HfO₂, less this stack's. The blank's layer has as many cations as this one. What HSE06 adds to the blank is taken from a blank with eight. No cell was tested for whether bonds still join the silica to the hafnia.", "check_against_measurements": "At this dose the method failed its check. With La, Al and Y, mean shifts from the blank were 0.165 V off, where predicting no shift gives 0.166, though the three came out in the measured order. From the stack with no layer, which wasn't the check's zero, they were 0.05 V off. The measured values were interpolated or scaled from other doses, and the other elements and quantities are unchecked at this one. Measured with La alone, in other stacks: −55 mV for each 10¹⁴/cm² (Suarez-Segovia et al., IEEE Electron Device Letters), and −0.35 V from a cap of unknown dose (Sato et al., VLSI Symposium 2008). No measured shift was compared for Zr.", "limits": "There is no silicon channel, gate metal or fixed charge, and the layer was put at the interface by hand. The potentials have no explicit long-range electrostatics. PET-MAD's energies favour large dipoles more than r²SCAN's do, so it probably exaggerates differences between layers. The slab's free faces can set its gap. The melt's height is fixed by an assumed volume for each oxide, which the added thickness mostly repeats.", "note": "This is one small glass. Its step scatters from glass to glass by 0.6 to 1.2 V, depending on the layer, so only the mean of many is a prediction. A state's shares are as the DFT code divides it among the atoms, and another division would give other shares.", "zero_of_the_shifts": "The blank only adds HfO₂ to HfO₂, which should shift nothing, yet its vacuum step lies 0.21 ± 0.05 V from that of the stack with no layer, for an unknown cause. So the zero of these shifts is unsure by about that much, and those from the blank were mostly more negative than the measured ones.", "threshold_shift_of_all_cells_V": {"mean": -0.257, "standard_error": 0.071, "cells": 127, "mean_from_the_stack_with_no_layer": -0.046}, "r2SCAN": {"vacuum_step_hafnia_less_silica_eV": -0.975, "slab_gap_eV": 3.936, "highest_filled_state_shares": {"Si": 0.0, "O": 0.95, "Hf": 0.05, "La": 0.0, "Zr": 0.0}, "lowest_empty_state_shares": {"Si": 0.01, "O": 0.41, "Hf": 0.41, "La": 0.04, "Zr": 0.13}, "threshold_shift_V": -0.346, "largest_force_left_eV_per_angstrom": 0.102, "dopants": {"La": {"effective_coordination_number": 4.76, "oxygen_bond_angstrom": 2.377, "share_of_its_oxygens_on_Si": 0.36, "share_of_its_oxygens_on_Hf": 0.82}, "Zr": {"effective_coordination_number": 5.55, "oxygen_bond_angstrom": 2.093, "share_of_its_oxygens_on_Si": 0.25, "share_of_its_oxygens_on_Hf": 0.75}}, "Si_O_Si_bridges": 42, "oxygens_on_one_Si": 12, "O_O_bonds": 0}, "structure_from_the_learned_potentials": {"cell_angstrom": [10.5, 10.5, 28.0], "elements": "Si Si O O O O Si Si O Si Si Si O O Si O O O O O Si Si Si O Si Si O O Si Si O Si O O O O O Si Si O O O O O O O O O O O Si O Si O O O Si O O O Si O O O O O O O O Si Si O O O O O Hf Hf Hf O O O Hf O O O O O Hf O Hf O Hf O O O O Hf O O Hf O Hf Hf Hf O O Hf Hf O Hf O O O O O Hf O O O O O Hf Hf Hf O Hf O Hf O O O O O O Hf O O O O O Hf O Hf O La Zr Zr O O La O O O O", "tags": "11101110100010000010101010011111000100001110011001001010010111100110010111211111121212222121212112221222111211222212111221212112221111222222112111111111111", "positions_angstrom": [[1.634, 10.448, 12.174], [7.909, 1.232, 9.283], [2.377, 5.812, 9.675], [2.651, 1.291, 7.301], [2.127, 9.054, 12.839], [7.414, 9.316, 12.285], [3.712, 8.696, 12.672], [8.625, 1.405, 6.192], [6.592, 6.811, 12.322], [2.862, 2.906, 7.232], [1.826, 6.92, 8.584], [10.411, 3.842, 6.142], [4.108, 7.331, 13.348], [6.499, 3.457, 7.465], [7.624, 4.631, 7.509], [4.256, 3.054, 6.31], [7.015, 5.874, 6.685], [8.949, 10.359, 5.769], [4.411, 10.018, 13.466], [7.37, 8.236, 5.643], [9.694, 1.378, 11.948], [3.783, 0.12, 7.339], [3.426, 4.549, 9.96], [3.461, 9.398, 6.308], [7.701, 7.868, 11.736], [7.291, 8.768, 8.85], [8.755, 1.414, 7.835], [5.646, 4.95, 13.96], [9.611, 6.243, 13.325], [6.696, 4.113, 10.061], [8.858, 1.031, 10.602], [0.709, 7.96, 15.338], [2.096, 7.242, 5.438], [6.136, 8.044, 7.96], [7.091, 1.838, 5.706], [9.159, 7.226, 12.116], [9.135, 4.276, 7.055], [0.604, 6.722, 5.926], [6.324, 7.329, 6.496], [3.176, 3.6, 8.69], [8.838, 4.218, 17.008], [0.522, 7.727, 16.951], [6.96, 2.495, 9.771], [7.843, 4.937, 9.073], [9.776, 2.42, 5.56], [7.561, 7.876, 10.134], [1.683, 8.31, 9.414], [1.421, 3.504, 6.725], [3.222, 7.095, 7.761], [10.025, 7.164, 14.597], [3.409, 7.758, 6.283], [8.639, 8.682, 7.89], [6.877, 5.338, 12.898], [4.869, 7.239, 5.774], [3.917, 8.714, 11.055], [10.0, 7.893, 5.661], [8.78, 8.806, 6.242], [2.047, 0.028, 10.631], [7.026, 10.352, 9.097], [7.063, 4.312, 11.652], [3.848, 1.064, 13.736], [5.061, 2.038, 13.294], [2.899, 3.985, 11.379], [5.224, 0.85, 7.114], [3.758, 9.966, 8.8], [8.261, 5.394, 13.774], [5.118, 4.644, 9.954], [0.204, 5.249, 5.305], [0.657, 6.54, 7.543], [2.864, 9.313, 9.936], [5.748, 2.313, 6.593], [0.19, 2.588, 11.68], [6.279, 4.197, 16.937], [3.73, 5.815, 18.748], [7.913, 2.527, 22.69], [1.036, 1.271, 16.814], [7.56, 5.797, 17.345], [10.293, 4.281, 18.506], [7.525, 9.689, 17.073], [6.329, 5.88, 18.936], [8.295, 9.824, 15.245], [2.664, 6.031, 22.683], [10.14, 7.995, 18.712], [10.355, 2.53, 22.632], [6.181, 2.629, 18.981], [7.915, 6.025, 22.685], [2.657, 9.53, 22.687], [10.309, 7.782, 20.676], [9.06, 7.778, 22.262], [2.797, 4.225, 14.276], [6.473, 9.526, 21.162], [4.424, 6.736, 16.455], [9.061, 0.776, 22.264], [3.316, 8.408, 18.072], [7.586, 4.273, 20.873], [6.269, 0.717, 17.081], [1.284, 4.558, 17.059], [3.807, 0.778, 22.262], [5.059, 0.777, 20.678], [7.588, 0.774, 20.876], [2.17, 2.977, 16.175], [5.06, 7.776, 20.676], [3.807, 7.779, 22.259], [3.81, 4.279, 22.264], [10.362, 0.959, 18.52], [8.922, 9.557, 18.471], [7.0, 2.409, 15.291], [1.224, 6.031, 21.156], [10.206, 0.797, 15.172], [9.048, 6.22, 18.563], [6.473, 6.025, 21.161], [7.587, 7.778, 20.874], [5.059, 4.277, 20.679], [10.311, 0.778, 20.677], [0.912, 9.625, 19.065], [10.356, 6.03, 22.63], [4.753, 4.085, 18.41], [0.682, 9.55, 15.089], [3.492, 2.563, 18.041], [2.337, 7.782, 20.868], [2.338, 0.781, 20.871], [9.019, 1.06, 16.83], [6.472, 2.524, 21.162], [3.794, 5.985, 14.76], [1.221, 9.531, 21.157], [0.97, 2.602, 19.076], [7.535, 2.506, 17.382], [10.351, 9.531, 22.632], [1.224, 2.53, 21.159], [2.662, 2.53, 22.688], [2.461, 1.193, 12.902], [6.936, 7.696, 16.969], [1.032, 6.211, 19.042], [9.002, 2.535, 18.831], [5.098, 9.526, 22.63], [9.06, 4.275, 22.26], [5.104, 2.526, 22.636], [5.106, 6.03, 22.636], [7.909, 9.527, 22.695], [2.338, 4.28, 20.873], [2.095, 7.044, 15.297], [2.38, 6.652, 17.522], [10.31, 4.276, 20.674], [5.29, 3.226, 15.028], [8.953, 1.514, 13.4], [4.258, 0.483, 18.439], [1.466, 3.679, 12.776], [5.124, 7.574, 18.399], [0.833, 2.47, 14.603], [3.713, 1.594, 15.288], [6.962, 0.389, 13.718], [0.329, 5.284, 12.923], [0.069, 0.044, 12.387], [6.048, 9.334, 18.893], [3.966, 4.201, 16.313]]}, "structure_after_r2SCAN": {"cell_angstrom": [10.5, 10.5, 28.0], "elements": "Si Si O O O O Si Si O Si Si Si O O Si O O O O O Si Si Si O Si Si O O Si Si O Si O O O O O Si Si O O O O O O O O O O O Si O Si O O O Si O O O Si O O O O O O O O Si Si O O O O O Hf Hf Hf O O O Hf O O O O O Hf O Hf O Hf O O O O Hf O O Hf O Hf Hf Hf O O Hf Hf O Hf O O O O O Hf O O O O O Hf Hf Hf O Hf O Hf O O O O O O Hf O O O O O Hf O Hf O La Zr Zr O O La O O O O", "tags": "11101110100010000010101010011111000100001110011001001010010111100110010111211111121212222121212112221222111211222212111221212112221111222222112111111111111", "positions_angstrom": [[1.62, 10.496, 12.156], [7.9, 1.236, 9.264], [2.38, 5.811, 9.662], [2.651, 1.291, 7.301], [2.123, 9.104, 12.818], [7.39, 9.363, 12.215], [3.716, 8.774, 12.661], [8.625, 1.405, 6.192], [6.585, 6.847, 12.268], [2.862, 2.906, 7.232], [1.826, 6.92, 8.584], [10.411, 3.842, 6.142], [4.148, 7.421, 13.326], [6.499, 3.457, 7.465], [7.624, 4.631, 7.509], [4.256, 3.054, 6.31], [7.015, 5.874, 6.685], [8.949, 10.359, 5.769], [4.399, 10.104, 13.454], [7.37, 8.236, 5.643], [9.724, 1.455, 11.863], [3.783, 0.12, 7.339], [3.443, 4.562, 9.946], [3.461, 9.398, 6.308], [7.691, 7.906, 11.7], [7.291, 8.768, 8.85], [8.755, 1.414, 7.835], [5.618, 5.026, 13.893], [9.598, 6.301, 13.273], [6.696, 4.125, 10.051], [8.872, 1.048, 10.553], [0.678, 8.078, 15.243], [2.096, 7.242, 5.438], [6.136, 8.044, 7.96], [7.091, 1.838, 5.706], [9.151, 7.279, 12.067], [9.135, 4.276, 7.055], [0.604, 6.722, 5.926], [6.324, 7.329, 6.496], [3.176, 3.6, 8.69], [8.774, 4.363, 16.889], [0.469, 7.864, 16.849], [6.949, 2.5, 9.752], [7.843, 4.937, 9.073], [9.776, 2.42, 5.56], [7.569, 7.861, 10.105], [1.682, 8.314, 9.408], [1.421, 3.504, 6.725], [3.222, 7.095, 7.761], [10.008, 7.244, 14.525], [3.409, 7.758, 6.283], [8.639, 8.682, 7.89], [6.867, 5.385, 12.86], [4.869, 7.239, 5.774], [3.914, 8.769, 11.046], [10.0, 7.893, 5.661], [8.78, 8.806, 6.242], [2.02, 0.051, 10.608], [7.026, 10.352, 9.097], [7.056, 4.325, 11.64], [3.814, 1.143, 13.718], [4.999, 2.131, 13.241], [2.937, 4.005, 11.368], [5.224, 0.85, 7.114], [3.758, 9.966, 8.8], [8.25, 5.459, 13.732], [5.13, 4.66, 9.917], [0.204, 5.249, 5.305], [0.657, 6.54, 7.543], [2.846, 9.333, 9.93], [5.748, 2.313, 6.593], [0.243, 2.628, 11.535], [6.218, 4.321, 16.811], [3.662, 5.979, 18.658], [7.826, 2.683, 22.558], [0.971, 1.404, 16.691], [7.49, 5.949, 17.201], [10.218, 4.438, 18.376], [7.454, 9.848, 16.933], [6.259, 6.023, 18.79], [8.246, 10.008, 15.109], [2.576, 6.188, 22.551], [10.042, 8.15, 18.586], [10.268, 2.686, 22.501], [6.101, 2.775, 18.853], [7.828, 6.182, 22.553], [2.569, 9.687, 22.555], [10.221, 7.938, 20.544], [8.972, 7.935, 22.13], [2.764, 4.298, 14.208], [6.386, 9.683, 21.03], [4.419, 6.852, 16.368], [8.973, 0.932, 22.133], [3.259, 8.55, 17.935], [7.499, 4.43, 20.741], [6.194, 0.876, 16.936], [1.212, 4.697, 16.941], [3.72, 0.934, 22.131], [4.972, 0.933, 20.546], [7.501, 0.93, 20.744], [2.108, 3.124, 16.078], [4.972, 7.932, 20.544], [3.72, 7.936, 22.128], [3.722, 4.435, 22.132], [10.297, 1.106, 18.399], [8.838, 9.707, 18.333], [6.98, 2.542, 15.155], [1.136, 6.188, 21.024], [10.148, 0.911, 15.07], [8.965, 6.376, 18.422], [6.386, 6.182, 21.029], [7.5, 7.934, 20.742], [4.972, 4.433, 20.548], [10.223, 0.934, 20.545], [0.83, 9.774, 18.932], [10.269, 6.187, 22.498], [4.694, 4.246, 18.306], [0.636, 9.664, 14.982], [3.418, 2.727, 17.94], [2.25, 7.938, 20.736], [2.251, 0.937, 20.739], [8.959, 1.2, 16.724], [6.385, 2.68, 21.031], [3.756, 6.074, 14.706], [1.133, 9.687, 21.025], [0.892, 2.757, 18.941], [7.488, 2.656, 17.267], [10.264, 9.687, 22.5], [1.136, 2.686, 21.027], [2.575, 2.687, 22.556], [2.433, 1.247, 12.876], [6.903, 7.852, 16.826], [0.949, 6.358, 18.917], [8.926, 2.685, 18.718], [5.011, 9.683, 22.498], [8.973, 4.431, 22.128], [5.017, 2.683, 22.504], [5.018, 6.187, 22.504], [7.821, 9.683, 22.563], [2.251, 4.436, 20.741], [2.073, 7.173, 15.213], [2.311, 6.796, 17.437], [10.222, 4.432, 20.542], [5.249, 3.327, 14.968], [8.958, 1.67, 13.285], [4.194, 0.642, 18.284], [1.44, 3.735, 12.709], [5.06, 7.72, 18.264], [0.786, 2.594, 14.495], [3.661, 1.683, 15.257], [6.952, 0.555, 13.526], [0.308, 5.343, 12.852], [0.056, 0.116, 12.362], [5.976, 9.489, 18.745], [3.912, 4.352, 16.223]]}, "run_times": ["melt and quench of 2 cells with the learned potential PET-MAD, 64 runs (155 atoms): 3,767 to 5,596 s each on 4 vCPUs (AMD EPYC, Intel Xeon).", "r²SCAN relaxation, 128 runs (155 atoms): 109 to 782 s each on 16 vCPUs (AMD EPYC, Intel Xeon).", "HSE06 single point, 3 runs (155 atoms): 532 to 714 s each on 16 vCPUs (AMD EPYC, Intel Xeon)."]}